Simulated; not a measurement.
{"formula": "RuAs2", "space_group": "Pnnm", "property": "the gap in a hybrid that is tuned to an exact condition in this crystal", "method": {"name": "an optimally tuned hybrid, starting from the crystal as relaxed in r²SCAN", "program": "Our DFT code; Quantum ESPRESSO 7.5 and the patched development version 8.0dev_s227 for the tuning; Wannier90 4.0.3", "run_in": "an optimally tuned hybrid with spin–orbit coupling", "in_general": "It is a PBE-based variant of Wing et al.'s hybrid (arXiv:2012.03278). Exact exchange has a share 1/ε∞ at long range. At short range it is tuned until removing an electron from a valence Wannier function costs its level's depth. Elements beyond Ni bring spin–orbit coupling. On 16 simple solids' measured cells, ours missed measured gaps by 0.13 eV on average, 0.4 at worst, allowing for omitted zero-point motion. Quantum ESPRESSO gives the energies, Wannier90 the function, pydefect the images' term and our DFT code the bands. Our own scripts find the share and the function's level and spread, and take spin–orbit coupling and off-mesh edges from a simpler hybrid.", "caveats": ["With r²SCAN's permittivity in place of a hybrid's, this version's gaps lay 0.1 eV under the published method's on average in 16 solids, and 0.3 eV under at most."]}, "notes": ["The crystal as relaxed in r²SCAN was calculated, with no atom moved, in a hybrid based on PBE whose share of exact exchange changes smoothly with the distance between electrons, from one value to another, and is half-way at 1.3 Å. That distance, set by a range parameter of 0.2 per bohr, is held fixed. Quantum ESPRESSO and Wannier90 tuned the share, and our DFT code gave the bands."], "values": {"band_gap_by_the_optimally_tuned_hybrid_in_eV": 0.71, "excess_of_the_least_direct_gap_over_the_band_gap_by_the_optimally_tuned_hybrid_in_eV": 0.44, "tuned_share_of_exact_exchange_at_short_range_in_%": 9.6, "spread_of_the_Wannier_function_that_it's_tuned_on_in_Å²": 5.03}, "structure": {"cell": {"a": 5.435, "b": 6.202, "c": 3.001}, "sites": [["Ru", "2a", 0, 0, 0], ["As", "4g", 0.1708, 0.3668, 0]], "relaxed_in": "r²SCAN", "starting_structure": "a measured one from the Crystallography Open Database"}, "notes_on_the_results": {"notes": ["At long range the share is 5.1%, the inverse of the electronic permittivity, which by perturbation theory in r²SCAN is 19.8, the mean of the principal values 16.5, 19.7 and 23.1.", "The share at short range was tuned on a Wannier function of the topmost isolated valence bands (7 per formula unit). Of the functions nearest to As, which make up 56% of the levels near the valence top, it had the highest mean level in a first trial. Its centre is 1.19 Å from As and 1.67 Å from Ru, and its spread is 5.03 Å². The functions nearest to Ru make up 44%, and tuning on one of them could move the gap by a few tenths of an eV or more.", "In exact theory, taking an electron out of the highest filled level costs just that level's depth. A solid's bands are too spread out to show whether a hybrid obeys this, so it is asked of the function. In a cell of 48 atoms, with 0.11 eV added for the hole's periodic images, taking the electron out cost 0.02 eV more than the depth at a share of 8%, and 0.15 eV less than the depth at a share of 22%. A straight line through those gives the tuned share, 9.6%. An error of a tenth in the images' term would move that by 0.9 points.", "Band gap in the tuned hybrid, with spin–orbit coupling: 0.71 eV, indirect, from a point near k = (0.5, 0.5, 0.16) to a point near k = (0, 0, 0.25). The least direct gap is 1.14 eV, at a point near k = (0, 0.24, 0.25). Without the coupling the band gap is 0.70 eV. Here k is in the reciprocal axes of the conventional cell."]}, "run_times": {"this_calculation": ["Our DFT code, r²SCAN DFPT permittivity and Born charges with their ground state (6 atoms, 224 k-points, further k-points of its own for the field's response): 25 s on 16 vCPUs (Intel Xeon).", "pydefect, image-charge correction: 3 s on 4 vCPUs (Intel Xeon).", "Our DFT code, PBE-based global hybrid single point (6 atoms, 225 k-points): 46 s on 16 vCPUs (Intel Xeon).", "Our DFT code, PBE-based global hybrid single point with band energies (6 atoms, 225 k-points, bands at 10 k-points): 64 s on 16 vCPUs (AMD EPYC).", "Our DFT code, range-separated hybrid single point (6 atoms, 225 k-points): 16 s on 16 vCPUs (AMD EPYC).", "Our DFT code, r²SCAN+SOC single point with band energies (6 atoms, 108 k-points, with a search for the band edges over many further k-points): 6 s on 16 vCPUs (AMD EPYC).", "Our DFT code, PBE-based global hybrid+SOC single point (6 atoms, 225 k-points): 2.5 min on 16 vCPUs (AMD EPYC).", "Our DFT code, PBE-based global hybrid+SOC single point with band energies (6 atoms, 225 k-points, bands at 3 k-points): 4.0 min on 16 vCPUs (AMD EPYC)."]}}